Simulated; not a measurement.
{"formula": "Li5V2N5", "space_group": "C2/m", "property": "band gap", "method": {"name": "HSE06, without phonons or spin–orbit coupling, but for the values that name the coupling", "program": "dft", "known_error": "In our tests on 150 semiconductors to which it gave 1 to 4 eV, HSE06 missed the measured gap by 0.3 eV on average, and was up to about 1 eV too narrow in ionic ones."}, "notes": ["HSE06's band edges were sought on its k-mesh, at points where the ground state's bands lie at or near their edges, and where its own levels pointed to a narrower gap. So a place that symmetry doesn't fix is usually taken from those bands, and is only rough.", "Coordinates of k are in the reciprocal axes of the conventional cell."], "values": {"band_gap_eV": 2.34, "gap_type": "indirect", "valence_top_at": "near k = (0.41, 0, −0.34)", "conduction_bottom_at": "near k = (0.99, 0.39, 0)", "least_direct_gap_eV": 2.73, "least_direct_gap_at": "near k = (0.76, 0.39, 0.04)", "band_gap_with_spin_orbit_eV": 2.34}, "structure": {"cell": {"a": 9.901, "b": 3.042, "c": 8.229, "beta": 108.44}, "sites": [["Li", "2a", 0, 0, 0], ["Li", "4i", 0.1579, 0, 0.5648], ["Li", "4i", 0.2436, 0, 0.8814], ["V", "4i", 0.46, 0, 0.7057], ["N", "2d", 0, 0.5, 0.5], ["N", "4i", 0.149, 0, 0.2983], ["N", "4i", 0.3951, 0, 0.1176]], "relaxed_in": "r²SCAN", "starting_structure": "a calculated one from the Alexandria database"}, "ground_state": {"method": "r²SCAN", "program": "dft", "energy_above_hull_meV_per_atom": 45, "band_gap_eV": 1.61, "magnetic_order": "none"}, "notes_on_the_results": {"notes": ["Spin–orbit coupling doesn't change the gap in r²SCAN on this structure, and so is taken not to change HSE06's."]}, "run_times": {"this_property": ["HSE06 single point with band energies (12 atoms, 108 k-points, bands at 9 k-points): 19 s on 16 vCPUs (Intel Xeon).", "r²SCAN+SOC single point with band energies (12 atoms, 96 k-points, with a search for the band edges over many further k-points): 10 s on 16 vCPUs (AMD EPYC).", "Together these used 7.7 vCPU-minutes.", "Of these, the runs added for a study of the band edges with spin–orbit coupling (methods run: r²SCAN+SOC) used 2.7 vCPU-minutes.", "A calculation may also rest on runs that weren't added for it."]}}